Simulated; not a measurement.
{"formula": "Cu2ZrTe3", "space_group": "C2/m", "property": "point defect", "of": {"defect": "Al on Zr's site"}, "method": {"name": "r²SCAN+rVV10 supercell at one k-point, searched from several starting structures in PBEsol, corrected for its size, and set against HSE06's band edges", "program": "VASP 6.6.1, with our DFT code for the band edges and the permittivity, and pydefect 0.10.1 for the correction", "known_error": "Twenty-four acceptors' levels were 0.26 eV from measured ones on average, and mostly too deep; formation energies were 0.5 eV off for Schottky and Frenkel pairs, nearly all in halides, and a like calculation of neutral oxygen vacancies was 0.8 eV off; those tests had no host whose gap r²SCAN closes."}, "notes": ["Charges from +1 to −1 were calculated, in a supercell of 48 atoms whose images lie 10.9 Å apart. There, at one mean-value k-point, away from Γ, VASP relaxed eight defect structures with PBEsol, and then, with r²SCAN+rVV10, the best at each charge that the defect held. A relaxation stops, often at its first step in the second functional, once it is predicted to gain under 4 meV more in the first or 8 meV in the second, and that gain is counted. One that runs out of steps may have up to 50 meV left. The size correction (after Kumagai and Oba) uses a static permittivity of 11 to 21 by axis, from our DFT code's perturbation theory with r²SCAN. That functional gives this crystal next to no gap, so the permittivity is a rough one, from a coarse k-mesh that avoids the points of high symmetry, and with the response to a field in HSE06.", "The remaining notes are on the crystal's structure and ground state.", "r²SCAN+rVV10 puts Cu's and Ag's filled d levels too high, so such a compound's gap is typically 0.6 to 1.1 eV too narrow, and can close."], "caution": "Some of these results are doubtful; see the notes after them.", "values": {"host_band_gap_eV": 0.3, "stable_charges": [0, -1], "transition_levels": [{"charges": "0/-1", "above_valence_band_eV": 0.02, "below_conduction_band_eV": 0.28, "kind": "shallow acceptor"}], "formation_energy_with_fermi_level_at_valence_band_top_eV": {"0": 0.61, "-1": 0.63}, "formation_energy_with_fermi_level_in_mid_gap_eV": 0.48, "growth_for_these_energies": {"favours_the_defect": "most", "chemical_potentials_from_elements_at_0_K_eV": {"Al": -1.41, "Zr": -3.25}, "in_equilibrium_with": ["solid Cu₅Te₄ from our own calculations", "solid ZrTe₅ from the Materials Project", "solid CuAlTe₂ from the Materials Project"]}}, "structure": {"cell": {"a": 20.375, "b": 4.062, "c": 7.289, "beta": 98.83}, "sites": [["Cu", "4i", 0.0487, 0, 0.1482], ["Cu", "4i", 0.2857, 0, 0.576], ["Zr", "4i", 0.3539, 0, 0.9493], ["Te", "4i", 0.079, 0, 0.8171], ["Te", "4i", 0.2499, 0, 0.2204], ["Te", "4i", 0.4154, 0, 0.6372]], "relaxed_in": "r²SCAN+rVV10", "starting_structure": "a calculated one from the Materials Project"}, "ground_state": {"method": "r²SCAN+rVV10", "program": "our DFT code", "energy_above_hull_meV_per_atom": 0, "magnetic_order": "none"}, "notes_on_the_results": {"notes": ["Aligned by the mean electrostatic potential, HSE06's valence-band top lies 0.29 eV below r²SCAN+rVV10's, and its conduction-band bottom 0.02 eV above r²SCAN+rVV10's, whose bands overlap by 0.01 eV with the supercell's settings. Since its bands meet or nearly do, r²SCAN+rVV10's edges needn't be the same states as HSE06's, so whatever rests on them is rough. Spin–orbit coupling is left out, and may narrow that gap by up to a few tenths of an eV. Unless it is said below, a deep level stays put while those edges move, so its depth changes by that edge's shift.", "The level (0/−1) is shallow: no deeper state of its hole was found by a search that began in PBEsol, and a hydrogen-like model with a calculated band mass of 0.3 free-electron masses binds it by roughly 0.019 eV.", "At a charge of −1, it has 6 Te at 2.64 to 3.24 Å and 3 Cu at 2.66 to 3.06 Å, where Zr had 6 Te at 2.76 to 3.11 Å and 3 Cu at 2.86 to 3.00 Å.", "With so narrow a gap in r²SCAN the bands are far from parabolic, so the band mass is rough, and so is a shallow level's depth. Only the nearest neighbours are listed, so longer bonds may be left out."]}, "run_times": {"this_property": ["Our DFT code, r²SCAN single point (12 atoms, 36 k-points): 10 s on 4 vCPUs (AMD EPYC).", "Our DFT code, r²SCAN single point (12 atoms, 360 k-points): 16 s on 16 vCPUs (AMD EPYC).", "Our DFT code, r²SCAN single point with band energies, 3 runs (12 atoms, 160 k-points): from 10 s (bands at 21 k-points) to 22 s (bands at 233 k-points) on 16 vCPUs (AMD EPYC), summing to 43 s.", "Our DFT code, r²SCAN single point with band energies (12 atoms, 80 k-points, bands at 4 k-points): 20 s on 4 vCPUs (AMD EPYC).", "Our DFT code, HSE06 single point with band energies, 4 runs (12 atoms, 64 k-points): from 6.2 min (bands at 3 k-points) to 8.2 min (bands at 11 k-points) on 16 vCPUs (AMD EPYC), summing to 30 min.", "Our DFT code, HSE06 single point (12 atoms, 64 k-points): 3.6 min on 16 vCPUs (AMD EPYC).", "Our DFT code, r²SCAN DFPT permittivity and Born charges with their ground state, stopped by an error (12 atoms, 36 k-points): 4.5 min on 16 vCPUs (AMD EPYC).", "Our DFT code, HSE06 DFPT permittivity and Born charges with their ground state (12 atoms, 36 k-points): 46 min on 32 vCPUs (AMD EPYC).", "Our DFT code, r²SCAN DFPT Γ-point phonons with their ground state (12 atoms, 36 k-points): 19 min on 16 vCPUs (AMD EPYC).", "pydefect, finite-size charge corrections, 7 runs: 2 to 3 s each on 4 vCPUs (AMD EPYC), summing to 20 s.", "Its runs, timed or not, include those on the perfect crystal, and any on an element, but not those behind its hull of competing phases."]}}